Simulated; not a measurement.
{"material": "amorphous SiO₂/largely crystalline HfO₂ with an oxide layer of 50% Nb and 50% Sc", "family": "dipole layers between amorphous silica and largely crystalline hafnia", "design": {"dopant": "Sc", "codopant": "Nb", "share": 50}, "added_cations_1e14_per_cm2": {"Nb": 3.63, "Sc": 3.63}, "method": "Learned potentials made this structure. NEP89 quenched the two films, and PET-MAD relaxed them, and then, with every mass set to 25 u, melted the middle of the stack at 5000 K, held it at 3200 K for 4.5 ps, cooled it to 1400 K in 9 ps and then to 100 K, and relaxed it. r²SCAN at 500 eV (PAW, Γ point, dipole correction) then relaxed it for up to 12 steps, towards 0.12 eV/Å. Atoms tagged 0 stayed where the potentials put them, and those tagged 2 moved as one body. The undoped stacks' and crystalline oxides' values were calculated beforehand in the DFT code, with the same PAW files. A threshold shift is the vacuum step of a blank, which is the same stack with a layer of HfO₂, less this stack's.", "check_against_measurements": "This method missed its check: for six elements, differences between mean shifts were 0.32 V off, where 0.25 was allowed and predicting no change gives 0.44. That supports a large change's direction, and not its size. The other quantities are unchecked. No measured shift was compared for Nb. Measured with Sc alone, in other stacks: −0.05 V for a whole film of its oxide, with fixed charge taken out (Adachi et al., ECS Transactions 11(4), 157, 2007).", "limits": "There is no silicon channel, gate metal or fixed charge, and the layer was put at the interface by hand. The potentials have no explicit long-range electrostatics. PET-MAD's energies favour large dipoles more than r²SCAN's do, so it probably exaggerates differences between layers. The slab's free faces can set its gap. The melt's height is fixed by an assumed volume for each oxide, which the added thickness mostly repeats.", "note": "This is one small glass. Its step scatters from glass to glass by 0.6 to 1.2 V, depending on the layer, so only the mean of many is a prediction. A state's shares are as the DFT code divides it among the atoms, and another division would give other shares.", "zero_of_the_shifts": "The blank only adds HfO₂ to HfO₂, which should shift nothing, yet its vacuum step lies 0.26 ± 0.05 V from that of the stack with no layer, for an unknown cause. So the zero of these shifts is unsure by about that much, and those from the blank were mostly more negative than the measured ones. This layer's mean shift is negative from the blank and positive from the stack with no layer, so the calculation doesn't show which way it moves a threshold.", "threshold_shift_of_all_cells_V": {"mean": -0.1, "standard_error": 0.065, "cells": 128, "mean_from_the_stack_with_no_layer": 0.164}, "r2SCAN": {"vacuum_step_hafnia_less_silica_eV": -1.494, "slab_gap_eV": 3.469, "highest_filled_state_shares": {"Si": 0.0, "O": 0.96, "Hf": 0.04, "Sc": 0.0, "Nb": 0.0}, "lowest_empty_state_shares": {"Si": 0.03, "O": 0.33, "Hf": 0.01, "Sc": 0.05, "Nb": 0.6}, "threshold_shift_V": -0.347, "largest_force_left_eV_per_angstrom": 0.099, "dopants": {"Nb": {"effective_coordination_number": 4.52, "oxygen_bond_angstrom": 1.901, "share_of_its_oxygens_on_Si": 0.44, "share_of_its_oxygens_on_Hf": 0.28}, "Sc": {"effective_coordination_number": 5.25, "oxygen_bond_angstrom": 2.079, "share_of_its_oxygens_on_Si": 0.41, "share_of_its_oxygens_on_Hf": 0.35}}, "Si_O_Si_bridges": 40, "oxygens_on_one_Si": 16, "O_O_bonds": 0}, "structure_from_the_learned_potentials": {"cell_angstrom": [10.5, 10.5, 29.0], "elements": "Si O O O O Si Si O O O Si O Si O O Si Si O Si Si O O O O O O O Si O O Si O O O O O O O Si O Si Si O O Si O Si O O O O Si O O O O Si O O O Si O O Si O O Si O O Si Si Si O O O O Hf O O Hf Hf O O O O O Hf O O O O O Hf O O O Hf O O O O O O Hf O O Hf Hf Hf O O O O O Hf O O Hf Hf Hf O O Hf O O Hf O O O O Hf Hf O O Hf O Hf O Hf Hf O Hf Hf O Sc Sc O O Nb O O Sc O O O O O O O Nb O O Sc O Nb Nb O O", "tags": "111110100100100011010101010011010011110010011010100100100001111001011011112111211211121112121122212211112122121221111112222221212122112222122222111111111111111111111111", "positions_angstrom": [[10.272, 1.47, 14.729], [7.078, 6.803, 12.581], [3.058, 9.111, 10.371], [9.698, 6.09, 10.769], [3.142, 3.674, 11.675], [1.683, 9.349, 5.78], [0.669, 5.495, 11.09], [3.358, 4.165, 8.376], [4.925, 0.256, 5.538], [8.36, 8.192, 10.075], [9.61, 0.079, 5.964], [5.833, 0.377, 8.004], [3.521, 2.154, 11.296], [0.012, 7.313, 8.656], [5.95, 8.423, 5.208], [5.747, 9.278, 8.274], [8.221, 1.865, 9.942], [1.801, 5.606, 14.592], [7.364, 8.308, 6.052], [6.375, 2.377, 12.413], [2.105, 6.207, 7.623], [4.301, 5.651, 13.532], [8.967, 1.576, 5.786], [9.123, 9.134, 12.432], [4.511, 8.769, 7.329], [5.451, 8.596, 9.675], [7.072, 8.589, 7.636], [4.584, 9.181, 5.735], [6.996, 1.287, 13.438], [2.47, 0.988, 11.684], [1.116, 0.447, 8.085], [4.863, 1.79, 12.172], [8.209, 4.13, 6.476], [3.106, 8.949, 5.057], [6.67, 9.316, 11.882], [1.765, 6.331, 11.942], [8.69, 4.084, 12.788], [6.39, 5.844, 15.026], [8.014, 2.541, 6.708], [8.266, 6.064, 8.377], [9.149, 6.94, 9.461], [0.682, 6.831, 7.252], [0.907, 7.991, 6.174], [1.274, 9.328, 12.238], [5.995, 8.073, 12.663], [1.533, 2.036, 8.07], [8.168, 9.387, 11.185], [8.243, 2.182, 8.28], [1.358, 5.018, 9.733], [2.145, 10.183, 7.092], [6.48, 2.259, 6.301], [1.928, 10.093, 11.009], [10.131, 0.107, 7.522], [10.202, 5.732, 6.596], [7.009, 2.499, 10.892], [7.892, 6.78, 5.883], [8.597, 5.654, 6.827], [3.987, 2.076, 7.11], [8.492, 9.428, 5.645], [9.525, 2.569, 10.661], [9.839, 3.125, 12.156], [3.659, 6.536, 9.715], [8.243, 0.269, 10.292], [5.31, 1.259, 6.742], [0.48, 10.253, 5.086], [3.686, 1.984, 9.691], [3.064, 2.584, 8.308], [1.09, 10.481, 9.648], [4.648, 7.649, 11.893], [2.675, 5.5, 8.943], [4.14, 7.941, 10.388], [9.759, 6.574, 16.197], [5.44, 2.113, 15.393], [5.666, 3.131, 19.376], [1.929, 9.278, 22.129], [9.011, 2.184, 15.485], [7.034, 9.661, 18.312], [3.616, 0.337, 15.07], [8.927, 9.278, 22.128], [3.615, 9.156, 18.036], [1.996, 6.741, 19.844], [3.679, 8.952, 23.942], [3.782, 7.898, 19.638], [0.034, 7.804, 19.934], [0.344, 10.468, 20.238], [1.924, 1.306, 21.928], [0.376, 4.276, 18.424], [0.34, 7.666, 15.63], [3.702, 5.445, 20.299], [5.428, 4.027, 22.128], [6.841, 0.072, 20.107], [8.929, 4.03, 22.131], [5.589, 6.849, 19.767], [3.475, 2.883, 17.143], [3.678, 1.26, 23.882], [0.177, 6.512, 23.892], [3.68, 10.391, 22.411], [7.337, 7.938, 19.622], [7.178, 6.51, 23.887], [1.929, 4.03, 22.126], [1.721, 7.852, 18.106], [5.058, 0.146, 18.141], [3.6, 0.046, 20.304], [5.195, 1.242, 19.855], [0.181, 3.7, 23.941], [7.532, 1.985, 17.998], [5.428, 7.806, 23.518], [0.177, 10.393, 22.412], [2.14, 6.488, 16.348], [7.177, 3.701, 23.943], [6.852, 0.026, 16.132], [0.177, 8.954, 23.941], [8.926, 1.307, 21.931], [3.372, 2.614, 19.873], [3.931, 4.124, 18.697], [3.989, 5.614, 16.232], [0.384, 5.323, 20.179], [7.106, 4.048, 18.416], [8.894, 6.593, 19.688], [8.927, 7.807, 23.518], [8.929, 6.558, 21.934], [3.679, 6.51, 23.89], [5.427, 2.555, 23.517], [5.426, 1.306, 21.931], [0.178, 1.26, 23.884], [1.896, 1.227, 19.803], [7.176, 8.952, 23.942], [7.169, 5.435, 20.254], [5.426, 6.554, 21.934], [3.409, 8.168, 16.258], [8.928, 2.555, 23.517], [1.927, 7.808, 23.522], [6.825, 3.865, 16.451], [8.963, 9.798, 17.974], [0.178, 5.145, 22.419], [5.429, 9.277, 22.126], [3.679, 5.144, 22.416], [7.179, 1.259, 23.888], [0.224, 9.326, 18.612], [7.179, 5.142, 22.416], [1.927, 6.558, 21.937], [1.928, 2.555, 23.514], [7.179, 10.393, 22.414], [3.678, 3.701, 23.942], [5.095, 4.217, 15.063], [5.193, 7.263, 15.908], [10.258, 1.968, 13.182], [2.211, 5.313, 18.263], [7.601, 5.396, 13.668], [8.965, 4.645, 18.708], [10.294, 10.397, 14.844], [5.595, 0.189, 14.445], [1.984, 10.441, 18.142], [5.665, 8.538, 14.2], [0.766, 2.454, 18.723], [8.937, 6.09, 14.859], [0.562, 4.183, 12.065], [5.634, 8.15, 17.738], [0.254, 5.338, 16.68], [2.996, 1.993, 15.561], [3.308, 3.324, 14.31], [8.993, 7.003, 17.569], [0.077, 8.889, 13.671], [6.271, 3.832, 13.272], [7.272, 1.907, 16.17], [2.725, 5.021, 13.072], [1.118, 2.045, 15.487], [5.536, 5.448, 18.323]]}, "structure_after_r2SCAN": {"cell_angstrom": [10.5, 10.5, 29.0], "elements": "Si O O O O Si Si O O O Si O Si O O Si Si O Si Si O O O O O O O Si O O Si O O O O O O O Si O Si Si O O Si O Si O O O O Si O O O O Si O O O Si O O Si O O Si O O Si Si Si O O O O Hf O O Hf Hf O O O O O Hf O O O O O Hf O O O Hf O O O O O O Hf O O Hf Hf Hf O O O O O Hf O O Hf Hf Hf O O Hf O O Hf O O O O Hf Hf O O Hf O Hf O Hf Hf O Hf Hf O Sc Sc O O Nb O O Sc O O O O O O O Nb O O Sc O Nb Nb O O", "tags": "111110100100100011010101010011010011110010011010100100100001111001011011112111211211121112121122212211112122121221111112222221212122112222122222111111111111111111111111", "positions_angstrom": [[10.302, 1.243, 14.63], [6.946, 6.592, 12.308], [3.043, 9.129, 10.234], [9.65, 6.026, 10.75], [3.252, 3.592, 11.489], [1.683, 9.349, 5.78], [0.609, 5.409, 11.06], [3.358, 4.165, 8.376], [4.925, 0.256, 5.538], [8.307, 8.14, 10.061], [9.61, 0.079, 5.964], [5.833, 0.377, 8.004], [3.566, 2.031, 11.215], [0.012, 7.313, 8.656], [5.95, 8.423, 5.208], [5.747, 9.278, 8.274], [8.192, 1.791, 9.886], [1.665, 5.012, 14.408], [7.364, 8.308, 6.052], [6.395, 2.259, 12.274], [2.105, 6.207, 7.623], [4.185, 5.638, 13.527], [8.967, 1.576, 5.786], [9.094, 9.084, 12.367], [4.511, 8.769, 7.329], [5.46, 8.592, 9.676], [7.072, 8.589, 7.636], [4.584, 9.181, 5.735], [7.137, 1.212, 13.258], [2.462, 0.938, 11.648], [1.116, 0.447, 8.085], [4.917, 1.564, 12.036], [8.209, 4.13, 6.476], [3.106, 8.949, 5.057], [6.619, 9.227, 11.919], [1.667, 6.245, 11.955], [8.674, 3.884, 12.761], [6.33, 5.547, 14.877], [8.014, 2.541, 6.708], [8.266, 6.064, 8.377], [9.143, 6.922, 9.453], [0.682, 6.831, 7.252], [0.907, 7.991, 6.174], [1.282, 9.222, 12.13], [5.944, 7.874, 12.535], [1.533, 2.036, 8.07], [8.112, 9.337, 11.155], [8.243, 2.182, 8.28], [1.344, 5.017, 9.703], [2.145, 10.183, 7.092], [6.48, 2.259, 6.301], [1.91, 10.058, 10.947], [10.131, 0.107, 7.522], [10.202, 5.732, 6.596], [6.974, 2.48, 10.757], [7.892, 6.78, 5.883], [8.597, 5.654, 6.827], [3.987, 2.076, 7.11], [8.492, 9.428, 5.645], [9.511, 2.41, 10.625], [9.844, 2.958, 12.112], [3.67, 6.521, 9.688], [8.122, 0.198, 10.244], [5.31, 1.259, 6.742], [0.48, 10.253, 5.086], [3.712, 1.872, 9.618], [3.064, 2.584, 8.308], [1.038, 10.478, 9.635], [4.526, 7.633, 11.83], [2.675, 5.5, 8.943], [4.106, 7.952, 10.311], [9.683, 6.405, 15.88], [5.375, 1.759, 14.991], [5.396, 2.673, 19.105], [1.62, 8.784, 21.731], [9.043, 1.936, 15.409], [6.785, 9.286, 17.926], [3.619, -0.02, 14.514], [8.619, 8.784, 21.729], [3.341, 8.734, 17.754], [1.724, 6.248, 19.48], [3.37, 8.457, 23.543], [3.531, 7.394, 19.293], [-0.176, 7.346, 19.649], [0.027, 9.963, 19.844], [1.616, 0.811, 21.529], [0.062, 3.856, 17.982], [0.36, 7.369, 15.277], [3.39, 4.947, 19.934], [5.119, 3.532, 21.729], [6.515, -0.395, 19.726], [8.62, 3.535, 21.733], [5.362, 6.421, 19.385], [3.606, 2.536, 16.683], [3.369, 0.764, 23.484], [-0.132, 6.017, 23.494], [3.371, 9.896, 22.013], [7.114, 7.485, 19.225], [6.87, 6.015, 23.489], [1.621, 3.535, 21.728], [1.496, 7.363, 17.779], [4.776, -0.265, 17.722], [3.275, -0.462, 19.877], [4.856, 0.784, 19.461], [-0.128, 3.206, 23.542], [7.336, 1.583, 17.699], [5.119, 7.311, 23.119], [-0.132, 9.898, 22.014], [1.991, 6.064, 16.073], [6.868, 3.206, 23.544], [6.742, -0.286, 15.776], [-0.131, 8.459, 23.542], [8.617, 0.812, 21.532], [3.058, 2.08, 19.354], [3.7, 3.679, 18.342], [3.841, 5.256, 16.044], [0.076, 4.827, 19.773], [6.876, 3.589, 18.171], [8.674, 6.192, 19.365], [8.619, 7.312, 23.12], [8.621, 6.063, 21.535], [3.371, 6.015, 23.491], [5.119, 2.06, 23.119], [5.117, 0.81, 21.533], [-0.131, 0.765, 23.486], [1.521, 0.739, 19.38], [6.868, 8.457, 23.544], [6.938, 4.966, 19.907], [5.117, 6.058, 21.536], [3.169, 7.8, 15.937], [8.62, 2.06, 23.118], [1.618, 7.312, 23.123], [6.682, 3.47, 16.181], [8.69, 9.535, 17.666], [-0.13, 4.65, 22.02], [5.12, 8.782, 21.727], [3.37, 4.649, 22.018], [6.87, 0.764, 23.49], [-0.101, 8.798, 18.192], [6.87, 4.647, 22.017], [1.618, 6.063, 21.538], [1.62, 2.06, 23.115], [6.871, 9.898, 22.016], [3.369, 3.206, 23.543], [5.024, 3.909, 14.932], [4.954, 6.951, 15.555], [10.297, 1.782, 13.094], [1.928, 4.787, 17.883], [7.488, 5.227, 13.464], [8.674, 4.448, 18.157], [10.304, 10.167, 14.755], [5.607, -0.076, 13.984], [1.652, 9.952, 17.759], [5.658, 8.263, 14.078], [0.389, 2.034, 18.38], [8.772, 6.113, 14.565], [0.552, 4.026, 11.932], [5.382, 7.729, 17.427], [0.001, 5.054, 16.302], [3.082, 1.629, 15.122], [3.341, 3.05, 13.956], [9.093, 6.973, 17.289], [0.084, 8.7, 13.53], [6.162, 3.704, 13.069], [7.21, 1.561, 15.844], [2.717, 4.849, 12.907], [1.204, 1.779, 15.303], [5.328, 4.973, 18.017]]}, "run_times": ["melt and quench of 2 cells with the learned potential PET-MAD, 64 runs (168 atoms): 2,104 to 5,550 s each on 4 vCPUs (AMD EPYC, Intel Xeon).", "r²SCAN relaxation, 128 runs (168 atoms): 101 to 1,248 s each on 16 vCPUs (AMD EPYC, Intel Xeon).", "HSE06 single point, 4 runs (168 atoms): 422 to 907 s each on 16 vCPUs (AMD EPYC, Intel Xeon)."]}